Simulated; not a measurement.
{"formula": "CuAuGa2O4", "space_group": "P-6m2", "property": "point defect", "of": {"defect": "Cu on Au's site"}, "method": {"name": "HSE06 supercell at one k-point, with the atoms held where r²SCAN left them after a search in PBEsol, and corrected for its size", "program": "VASP 6.6.1, with our DFT code for the band gap and the permittivities, and pydefect 0.10.1 for the correction"}, "notes": ["Charges from +2 to −2 were calculated, in a supercell of 96 atoms whose images lie 10.3 Å apart. There, at one mean-value k-point, away from Γ, VASP relaxed twelve defect structures with PBEsol, and then, with r²SCAN, the best at each charge that the defect held. A relaxation stops, often at its first step in the second functional, once it is predicted to gain under 4 meV more in the first or 8 meV in the second, and that gain is counted. One that runs out of steps may have up to 50 meV left. The size correction (after Kumagai and Oba) uses a static permittivity of 8.1 to 12.3 by axis.", "VASP then ran HSE06 on one of the defect's structures and on the perfect cell, with the atoms held. Those are the states that were stable in r²SCAN or might become so, with any other spin that lay lowest in PBEsol but that neither of the two could hold, and the hybrid hasn't tested any other charge. The valence-band top is the perfect cell's highest level, moved by r²SCAN's step from its k-point to the true top, and the gap of 1.5 eV is HSE06's by our DFT code. These values leave out spin–orbit coupling, which narrows the ground state's gap by 0.09 eV.", "Where Cu has a partly filled d or f shell, its levels are less sure, since its structures and spins come from semilocal functionals, and a hybrid too can misplace such a shell.", "An electron that might trap itself beside it wasn't sought. Only the nearest neighbours are listed, so longer bonds may be left out.", "The remaining notes are on the crystal's structure and ground state.", "r²SCAN binds monovalent Cu in oxides too weakly against divalent Cu and the metal, by about 0.1 eV for each Cu atom in our test against measurement. So it makes Cu₂O unstable against CuO and Cu, though the real one is stable.", "r²SCAN puts Cu's and Ag's filled d levels too high, so such a compound's gap is typically 0.8 to 1.5 eV too narrow, and can close."], "values": {"host_band_gap_eV": 1.49, "stable_charges": [0], "transition_levels": []}, "structure": {"cell": {"a": 2.986, "c": 11.879}, "sites": [["Cu", "1a", 0, 0, 0], ["Au", "1d", "1/3", "2/3", 0.5], ["Ga", "2i", "2/3", "1/3", 0.2402], ["O", "2g", 0, 0, 0.1556], ["O", "2h", "1/3", "2/3", 0.3236]], "relaxed_in": "r²SCAN", "starting_structure": "a calculated one from the Open Quantum Materials Database"}, "ground_state": {"method": "r²SCAN", "program": "our DFT code", "energy_above_hull_meV_per_atom": 77, "magnetic_order": "none"}, "notes_on_the_results": {"notes": ["The defect is neutral at every Fermi level, with no level found in the gap. No positive state was found to be stable in the gap. No negative state was found to be stable in the gap.", "Counting from the valence-band top, the study from r²SCAN's energies, in the same gap, has no level in the gap.", "At a charge of 0, it has 2 O at 1.99 Å, where Au had 2 O at 2.10 Å."], "on_the_method": {"known_error": "This sort of defect wasn't checked systematically, but donors' levels deeper than 0.1 eV were 0.3 eV from measured ones on average, and anion vacancies' 0.5 eV."}}, "run_times": {"this_property": ["Our DFT code, r²SCAN single point (8 atoms, 128 k-points): 10 s on 4 vCPUs (Intel Xeon).", "Our DFT code, HSE06 single point with band energies (8 atoms, 243 k-points, bands at 2 k-points): 48 s on 16 vCPUs (Intel Xeon).", "Our DFT code, r²SCAN single point with band energies (8 atoms, 300 k-points, bands at 4 k-points): 9 s on 4 vCPUs (Intel Xeon).", "Our DFT code, r²SCAN DFPT Γ-point phonons, permittivity and Born charges with their ground state (8 atoms, 243 k-points, further k-points of its own for the field's response): 52 s on 16 vCPUs (Intel Xeon).", "pydefect, finite-size charge corrections, 10 runs: 2 to 4 s each on 4 vCPUs (Intel Xeon), summing to 30 s.", "Its runs, timed or not, include those on the perfect crystal, and the semilocal search for the defect's structures."]}}